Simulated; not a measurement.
{"formula": "LaRhCN", "space_group": "P4/nmm", "property": "relaxed structure and formation energy", "method": {"name": "r²SCAN", "program": "dft", "known_error": "On compounds other than oxides and halides in our tests, it missed measured formation enthalpies by 0.06 eV per atom and volumes by 1.6% on average. Its competing phases and elements may have used any of our builds. Put on one zero, their energies agreed within 0.13 meV per atom in nine of ten, but about one magnetic run in fifty ended in another state."}, "notes": ["A learned potential took the relaxation's first steps, and DFT finished it. No distortion of lower symmetry was looked for, except any that an order of spins or orbitals brings, so the crystal may be unstable against one.", "The hull is built from a list of measured and predicted phases of these elements, in the same method. Most of those were relaxed by a learned potential and then loosely by DFT, which in a few left the potential's cell as it was.", "In our tests the cohesive energies of 22 transition metals missed by 0.4 eV per atom on average, and a compound carries its elements' errors in proportion.", "The states at the Fermi level are averaged over about 0.1 eV.", "Our list of phases has no other structure of this formula, so none was compared."], "caution": "Some of these results are doubtful; see the notes after them.", "structure": {"origin_choice": 2, "cell": {"a": 3.791, "c": 7.575}, "sites": [["La", "2c", 0.25, 0.25, 0.3249], ["Rh", "2a", 0.75, 0.25, 0], ["C", "2c", 0.25, 0.25, 0.8433], ["N", "2c", 0.25, 0.25, 0.663]], "relaxed_in": "r²SCAN", "before_relaxation": {"source": "a calculated one from the Alexandria database", "space_group": "P4/nmm", "origin_choice": 2, "cell": {"a": 3.817, "c": 7.571}, "sites": [["La", "2c", 0.25, 0.25, 0.3282], ["Rh", "2a", 0.75, 0.25, 0], ["C", "2c", 0.25, 0.25, 0.8434], ["N", "2c", 0.25, 0.25, 0.663]]}}, "values": {"formation_energy_eV_per_atom": -0.72, "energy_above_hull_meV_per_atom": 63, "cohesive_energy_eV_per_atom": 6.16, "band_gap_eV": 0.0, "states_at_fermi_level_per_eV_per_atom": 0.3, "unenhanced_sommerfeld_coefficient_mJ_per_K2_per_mol_of_atoms": 0.71, "density_g_per_cm3": 8.17, "volume_Å3_per_atom": 13.61, "magnetic_order": "none", "dimensions_of_bonding": 3, "is_polar": false, "nearest_neighbours_Å": {"C–N": 1.37, "Rh–C": 2.24, "La–N": 2.56}, "neighbours": {"La": "5 N (1 at 2.56 and 4 at 2.68 Å), 4 C at 2.97 Å, 4 Rh at 3.11 Å and 8 La (4 at 3.77 and 4 at 3.79 Å) [1 more C at 3.65 Å]", "Rh": "4 C at 2.24 Å, 4 Rh at 2.68 Å and 4 La at 3.11 Å [RhC₄ tetrahedron, angles 106 to 116°]", "C": "1 N at 1.37 Å, 4 Rh at 2.24 Å and 4 La at 2.97 Å", "N": "1 C at 1.37 Å and 5 La (1 at 2.56 and 4 at 2.68 Å)"}, "lowest_mixture_of_other_formulas": [{"formula": "LaRh2", "space_group": "Fd-3m", "share_of_atoms": 0.375, "formation_energy_eV_per_atom": -0.731, "structure_is_from": "the Materials Project"}, {"formula": "La2(CN2)3", "space_group": "C2/m", "share_of_atoms": 0.344, "formation_energy_eV_per_atom": -0.923, "structure_is_by_analogy": true}, {"formula": "C", "share_of_atoms": 0.156}, {"formula": "LaN", "space_group": "I4mm", "share_of_atoms": 0.125, "formation_energy_eV_per_atom": -1.531, "structure_is_from": "our own calculations"}], "energy_above_that_mixture_meV_per_atom": 63}, "notes_on_the_results": {"notes": ["In a separate calculation of its elastic constants at 0 K, a strain lowered the structure's energy, so it came out mechanically unstable. These values are for it undistorted.", "Through its 5 N, La shares edges with 8 La, and corners with 4 La (La–N–La 176°). That count leaves out Rh and C.", "The formation energy is relative to double hcp La, fcc Rh, graphite and N₂ molecules.", "The LaN in the mixture lies 12 meV per atom below a measured form, which is in space group Fm-3m (COD 1537959).", "No lower state came from starting with parallel spins."]}, "run_times": {"relaxation_and_ground_state": ["The learned potential PET-MAD, first guess at the structure, which DFT may not use (8 atoms): 11 s on 4 vCPUs (AMD EPYC).", "r²SCAN single point, 5 runs (8 atoms): from 11 s (294 k-points, spin-polarised, light settings) to 16 s (810 k-points) on 4 vCPUs (Intel Xeon), summing to 64 s.", "r²SCAN relaxation (8 atoms, 384 k-points, 5 steps): 15 s on 4 vCPUs (Intel Xeon).", "r²SCAN single point with band energies (8 atoms, 432 k-points, bands at 175 k-points): 35 s on 4 vCPUs (Intel Xeon).", "Together these used 8.3 vCPU-minutes."]}}